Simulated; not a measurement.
{"formula": "BiCrS2", "space_group": "P2_1/m", "property": "electric field gradients and quadrupole couplings", "method": {"name": "r²SCAN+rVV10", "program": "dft", "known_error": "In our tests on 74 crystals, none a known magnet or with a U, 83 quadrupole couplings lay typically 10% from the measured ones, but small ones can be far off, and in four salts with nearly degenerate d orbitals Fe's Mössbauer splittings were mostly 1.6 to 3 times too large."}, "notes": ["The gradients are for atoms at rest. Vzz is the tensor's principal value of largest size. A coupling is the size of eQVzz/h, for the isotope's tabulated quadrupole moment Q (Stone, IAEA, INDC(NDS)-0833, 2021, and for Bi arXiv:2503.19488). A site's number counts its element's sites in the structure's order. The gradients are calculated with harder PAW data than usual, which can change the gradients at elements other than Bi by about a tenth.", "Spin–orbit coupling is left out, which can move the gradients at and beside Bi. In our tests it moved some heavy elements' by next to nothing, and Bi's in Bi₂Se₃ by over half.", "The gradients are those of the magnetic state, whose order, uneven filling of the orbitals or slight distortion can give a site a gradient or an asymmetry that the structure's symmetry forbids. Where it makes a site's atoms differ, the largest is given. An NQR line leaves out the hyperfine field of that order, which would split it.", "The remaining notes are on the crystal's structure and ground state.", "Without a U, r²SCAN+rVV10 can turn an insulating sulfide or selenide with moments into a metal, as r²SCAN did GaV₄S₈ in our tests, though most such metals had no gap in HSE06 either.", "r²SCAN+rVV10 can give a metal moments that are too large, or that the real one lacks, and can choose the wrong order."], "caution": "Some of these results are doubtful; see the notes after them.", "structure": {"cell": {"a": 5.999, "b": 3.51, "c": 8.422, "beta": 104.04}, "sites": [["Bi", "2e", 0.25, 0.25, 0.0033], ["Cr", "2e", 0.7543, 0.25, 0.4992], ["S", "2e", 0.1402, 0.25, 0.6617], ["S", "2e", 0.3619, 0.25, 0.3452]], "relaxed_in": "r²SCAN+rVV10", "starting_structure": "a calculated one from the Alexandria database"}, "values": {"sites": {"Bi": {"Vzz_1e21_V_per_m2": 70.1, "asymmetry": 0.04, "Vzz_axis": "towards a neighbouring S", "isotope": "209Bi", "quadrupole_coupling_size_MHz": 715, "highest_NQR_line_MHz": 119}, "Cr": {"Vzz_1e21_V_per_m2": 0.67, "asymmetry": 0.26, "isotope": "53Cr", "quadrupole_coupling_size_MHz": 2.45, "highest_NQR_line_MHz": 1.24}, "S1": {"Vzz_1e21_V_per_m2": 4.23, "asymmetry": 0.08, "isotope": "33S", "quadrupole_coupling_size_MHz": 7.09, "highest_NQR_line_MHz": 3.55}, "S2": {"Vzz_1e21_V_per_m2": 3.94, "asymmetry": 0.01, "isotope": "33S", "quadrupole_coupling_size_MHz": 6.62, "highest_NQR_line_MHz": 3.31}}}, "ground_state": {"method": "r²SCAN+rVV10", "program": "dft", "energy_above_hull_meV_per_atom": 0, "magnetic_order": "antiferromagnetic"}, "notes_on_the_results": {"notes": ["By Löwdin's projections, Bi's p orbital along the axis of Vzz holds 0.69 electrons, and the two across it 1.03 each on average. These counts move charge from anions to cations, so they compare only between sites with like neighbours, and to about 0.03 electron. In our tests such counts followed large changes of a gradient, but not always those of about 10%.", "At Cr, S1 and S2, a coarser mesh of k-points may change the gradient by up to a quarter, or by 0.04 × 10²¹ V/m² where it is small.", "The remaining notes are on the crystal's structure and ground state.", "The crystal's relaxation began in space group P3m1 with 4 atoms in the primitive cell, and didn't keep that symmetry.", "The pattern of the opposed spins is in doubt, since the order that was lowest in rougher runs seems to lack a change of structure by which the ground state gained."]}, "run_times": {"this_property": ["r²SCAN+rVV10 single point with electric field gradients, 2 runs (16 atoms, spin-polarised, 800 eV cutoff): 3.2 min (240 k-points) and 23 min (560 k-points) on 16 vCPUs (AMD EPYC).", "r²SCAN+rVV10 single point (16 atoms, 1,000 k-points, spin-polarised): 3.8 min on 16 vCPUs (AMD EPYC).", "Together these used 8.1 vCPU-hours."]}}